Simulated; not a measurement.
{"formula": "RbCoFe2Cl8", "space_group": "P-1", "property": "magnetic ground state among collinear orders", "method": {"name": "r²SCAN+U+rVV10 (U = 2.3 eV on Co and 2.5 eV on Fe)", "program": "dft", "known_error": "On oxides and halides with a U in our tests, it told rightly whether a magnet has a net moment or is an antiferromagnet in 158 of 184, missed measured ordered moments by 0.3 μB on average, and gave an order to 10 of 11 that really have none. Its competing phases and elements may have used any of our builds. Put on one zero, their energies agreed within 0.13 meV per atom in nine of ten, but about one magnetic run in fifty ended in another state."}, "notes": ["The moments are spins alone, and a site's is that within a sphere whose radius is about 0.4 of its atom's shortest bond.", "A label such as Cl2 counts that element's sites, in the structure's order.", "The crystal's structure is within 0.1 Å of space group C2/m.", "With a U, an order of the d orbitals can distort a crystal far more than it really does."], "caution": "Some of these results are doubtful; see the notes after them.", "values": {"magnetic_order": "ferrimagnetic", "kind_of_order_is_decided_in_this_method": false, "net_moment_μB_per_formula_unit": 6.0, "magnetisation_T": 0.22, "site_moments_μB": {"Co": -2.63, "Fe": 3.7, "Cl2": 0.06, "Cl4": 0.1, "Cl3": 0.05, "Cl1": 0.05}, "spin_polarisation_at_fermi_level_percent": -100, "whole_band_gap_of_the_insulating_spin_eV": 3.14, "list_of_orders": [{"order": "the ground state's order (spins opposed in all of the Co–Fe pairs at 4.09 Å, all at 4.19 Å and none of the Fe–Fe pairs at 5.37 Å)", "energy_meV_per_magnetic_atom": -40}, {"order": "spins opposed in all of the Co–Fe pairs at 4.09 Å, all at 4.19 Å and all of the Fe–Fe pairs at 5.37 Å", "energy_meV_per_magnetic_atom": -39}, {"order": "spins opposed in none of the Co–Fe pairs at 4.09 Å, all at 4.19 Å and none of the Fe–Fe pairs at 5.37 Å", "energy_meV_per_magnetic_atom": -24}, {"order": "parallel spins", "energy_meV_per_magnetic_atom": 0}]}, "structure": {"cell": {"a": 6.111, "b": 6.157, "c": 9.09, "alpha": 81.9, "beta": 81.6, "gamma": 69.06}, "sites": [["Rb", "1a", 0, 0, 0], ["Co", "1b", 0, 0, 0.5], ["Fe", "2i", 0.3926, 0.3929, 0.2909], ["Cl", "2i", 0.2103, 0.7222, 0.6982], ["Cl", "2i", 0.2372, 0.2374, 0.5034], ["Cl", "2i", 0.276, 0.7875, 0.3008], ["Cl", "2i", 0.3235, 0.3166, 0.0743]], "relaxed_in": "r²SCAN+U+rVV10 (U = 2.3 eV on Co and 2.5 eV on Fe)", "starting_structure": "a calculated one from the Alexandria database"}, "ground_state": {"method": "r²SCAN+U+rVV10", "program": "dft", "energy_above_hull_meV_per_atom": 86}, "notes_on_the_results": {"notes": ["By their coarse meshes of k-points, the list's energies can be several meV off.", "The polarisation is averaged over about 0.1 eV, and is negative since it favours the minority spin.", "The crystal's relaxation began in space group C2/m with 12 atoms in the primitive cell, and didn't keep that symmetry.", "The magnetic order is undecided, since the lowest states are too close to rank with confidence. One of them has opposed spins and no net moment, and the values are for another. Spins are opposed in all of the Co–Fe pairs at 4.09 Å and in all at 4.19 Å.", "This is the lowest state found from 23 collinear starts. The list's distances and energies, per Co or Fe atom, are from rougher runs with fewer k-points, on the structure relaxed from parallel spins. With the two compared states relaxed and with the full k-points, this state lies 42 meV per Co or Fe atom below parallel spins. The list leaves out further states, from −23 up.", "The electrons with a U may settle in several states, and this is the lowest that a search found in this cell. The orbitals with a U have less symmetry than the starting structure, and the atoms were free to follow.", "The ground state's Fermi level lies about 0.2 eV above a gap of about 1.2 eV, with 1 electron between them for every 12 atoms, and about 0.2 eV below a gap of about 1.5 eV, with 1 hole between them for every 12 atoms. It is a half-metal, with its gap in the majority spin.", "The crystal comes out as a metal with its U, which suits insulators: a U favours moments, and an order of charges or orbitals that would open a gap can be missed."]}}